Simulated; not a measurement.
{"step": "SiI2OCH(CH2N(CH3)2)(CH3)* → SiIOCH(CH2N(CH3)2)(CH3)* + I*", "face": "NiSi(010)", "about": "Part of a network of reactions for the thermal atomic layer deposition of NiSi on itself. The slab was cut from the crystal at rev-vdW-DF2's lattice (a = 5.156, b = 3.364, c = 5.600 Å), and is 6.7 Å thick, with its lowest 40% of atoms held and Ni and Si outermost. In rev-vdW-DF2 its surface energy is 16% above that of the lowest face that was tried, (111), at chemical potentials midway between those of the film's equilibria with its two neighbouring solids. In rev-vdW-DF2's tests of this slab with Cl, CO and an adatom, a finer k-mesh than the energies' moved an energy of adsorption by up to 0.01 eV (0.9%), a wider cell (where the site was the same) by 0.05 eV (3.9%), and more held layers by 0.03 eV (2.3%), where the percentages are of those energies' mean size. Large adsorbates in the wide cell also shift the top atoms sideways, by up to 0.5 Å, which those tests don't cover. ", "method": "Plane-wave PAW DFT in our DFT code. rev-vdW-DF2 made the structures and vibrations, from starts that learned potentials proposed, and r²SCAN+rVV10, optB88-vdW and RPBE are single points on those structures. optB88-vdW is close kin to rev-vdW-DF2, so their agreement shows little, and RPBE has no dispersion, so it binds large fragments too weakly. A star marks what is adsorbed. Each fragment is alone in its cell on a clean face, where a film that grows is crowded and rough. Energies are electronic, with no zero-point energy unless they say so. The slab is Ni60Si60, with its lowest 48 atoms held, in a cell of 1.73 nm² by 25 Å, with a dipole correction. Its k-mesh is 2×2 shifted for structures and 3×3 shifted for energies, which are extrapolated from a Gaussian smearing of 0.2 eV. Each energy had a search for lower electronic states. rev-vdW-DF2's also tested for a magnet, and the other methods have spin only where it found one. Wavenumbers are with the slab held still, so by the reduced mass the stretch of a bond to one of its atoms is too low, by up to about half where that atom is much the lighter. Reactants and products are each at their lowest found, and apart, from runs that aren't among those timed here. Atoms count as bonded within 1.22 times the sum of their covalent radii plus 0.1 Å, and hollows of different stacking aren't told apart.", "search": "The learned potential PET-MAD began 18 scans and 40 guesses with the bonds half made, and refined the lowest, which it also tried at 24 other places. Another learned potential climbed from 32 copies of the lowest tops. DFT tried 2 of the lowest paths, and a lower one may exist. Moves between sites and conformers are taken to be faster than the step. One calculator jumped between all these structures, which is the likely cause of any warning on its trajectory's energy.", "known_errors": ["Against 15 barriers of small molecules on Ru, Rh, Ir and NiAl, derived from measurements (three are those of functionals that match molecular beams, one of them RPBE), the mean absolute error was 0.41 eV (46% of the mean size) in rev-vdW-DF2, 0.50 (55%) in r²SCAN+rVV10, 0.35 (39%) in optB88-vdW and 0.16 (18%) in RPBE. On average rev-vdW-DF2 put the 7 from the gas 0.56 eV (77%) too low, the 5 splittings on the surface 0.29 eV (31%) too low and the 3 recombinations 0.28 eV (22%) too high. In rev-vdW-DF2, 29 differences between them of over 0.2 eV (0.87 on average) were 58% off, and 86% had the right sign. So rev-vdW-DF2 missed our pass mark (0.2 eV and 25%, with differences under 50% off and 85% right in sign). RPBE met it. Trends between faces are barely tested. No measured case had a halogen, a precursor or a large ligand, or was on Mo or a silicide.", "A random 162 steps were searched again on PET-MAD alone, about three times as hard and from another seed. In rev-vdW-DF2 its top was over 0.1 eV lower (about 14% of a typical barrier) in 24, and that much higher in 11. Only 10 of the lower ones were converged saddles that lead to the products, and those were at most 0.5 eV lower.", "As a test of the program alone, VASP made r²SCAN+rVV10 single points on the same structures for 1099 steps of smaller fragments without spin. Its barriers differed from our DFT code's by a mean 0.004 eV (0.6% of their mean size), and by at most 0.03."], "outcome": "The top is a saddle that was converged on DFT's forces, with a negative curvature along its mode. DFT relaxations from its two sides gave the structures before and after it. Those could stop at 0.05 eV/Å, so either may be a shelf and no true minimum.", "top_above_the_reactants_eV": {"rev-vdW-DF2": 0.1, "r²SCAN+rVV10": 0.15, "optB88-vdW": 0.1, "RPBE": 0.15, "range": "0.05 eV, 40% of their mean size (0.05 eV without RPBE)"}, "reaction_energy_eV": {"rev-vdW-DF2": -0.54, "r²SCAN+rVV10": -0.71, "optB88-vdW": -0.55, "signs": "too near zero to tell"}, "rates": {"about": "By transition-state theory, at kT/h over the highest in free energy of the top and the two sides, with no tunnelling, diffusion or count of equivalent paths. Where two fragments meet, a constant is per site, and is to be multiplied by both coverages. The adsorbate's atoms vibrate harmonically on a rigid slab, with imaginary modes and those under 50 cm⁻¹ raised to that, which understates the entropy of what is loosely bound.", "°C": [200, 300, 400], "forward": {"rev-vdW-DF2_zero_point_change_to_the_top_eV": -0.01, "rev-vdW-DF2_prefactor_over_the_top_at_300_°C_per_s": "3.6e+12", "log10_rate_constant_per_s": {"rev-vdW-DF2": [11.6, 11.8, 11.9], "r²SCAN+rVV10": [11.1, 11.4, 11.6], "optB88-vdW": [11.6, 11.8, 11.9], "RPBE": [11.0, 11.3, 11.5], "range": [0.6, 0.5, 0.4], "range_without_RPBE": [0.5, 0.4, 0.3]}}, "backward": {"rev-vdW-DF2_zero_point_change_to_the_top_eV": -0.01, "rev-vdW-DF2_prefactor_over_the_top_at_300_°C_per_s": "3.8e+12", "log10_rate_constant_per_s": {"rev-vdW-DF2": [6.0, 7.1, 8.0], "r²SCAN+rVV10": [3.6, 5.1, 6.3], "optB88-vdW": [5.8, 7.0, 7.9], "RPBE": [10.7, 11.1, 11.3], "range": [7.1, 6.0, 5.0], "range_without_RPBE": [2.4, 2.0, 1.7]}}}, "in_rev-vdW-DF2": {"apart": {"SiI2OCH(CH2N(CH3)2)(CH3)*": "N to 1 Si; Si to 1 Si; I to 1 Ni (×2)", "SiIOCH(CH2N(CH3)2)(CH3)*": "N to 1 Si; Si to 2 Si; I to 1 Ni", "I*": "I to 1 Ni and 2 Si"}, "along_the_path": {"before": {"eV_against_the_top_on_the_structures_mesh": -0.09, "parting_Si20–I21_Å": 2.62, "bonded": "N to 1 Si; Si to 1 Si; I to 1 Ni (×2)"}, "top": {"eV_against_the_top_on_the_structures_mesh": 0.0, "parting_Si20–I21_Å": 2.81, "bonded": "N to 1 Si; Si to 1 Si; I to 1 Ni (×2)"}, "after": {"eV_against_the_top_on_the_structures_mesh": -0.93, "parting_Si20–I21_Å": 5.27, "bonded": "N to 1 Si; Si to 2 Si; I to 2 Ni and 1 Si; I to 1 Ni"}}, "at_the_top": {"bonds_to_the_slab_Å": {"N10–Si(s)": [2.1], "Si20–Si(s)": [2.35], "I21–Ni(s)": [2.75], "I22–Ni(s)": [2.81]}, "own_bonds_Å": {"C1–C5": 1.52, "C5–C7": 1.53, "C7–N10": 1.51, "N10–C11": 1.49, "N10–C15": 1.5, "C5–O19": 1.44, "O19–Si20": 1.67, "Si20–I21": 2.81, "Si20–I22": 2.55}, "bader_charge_e": -0.38, "bader_charges_e": {"C1": 0.02, "C5": 0.48, "C7": 0.27, "N10": -1.09, "C11": 0.26, "C15": 0.26, "O19": -1.34, "Si20": 1.18, "I21": -0.37, "I22": -0.36}, "work_function_eV": {"clean": 5.02, "with_it": 4.14}, "d_band_centre_of_the_bonded_atoms_when_clean_eV": -1.77, "largest_move_of_a_slab_atom_Å": 0.51, "wavenumbers_cm-1": "114i 30 39 49 64 70 85 100 107 117 136 152 179 201 219 221 240 263 296 323 334 379 429 453 498 520 696 806 869 888 917 962 979 1027 1074 1081 1116 1134 1168 1203 1211 1269 1311 1354 1368 1380 1392 1409 1415 1420 1431 1436 1437 1440 2651 2917 2919 2923 2944 2990 2993 3002 3012 3016 3027 3045", "structure_Å": "C1 0.00 0.00 3.55; H2 0.24 -0.10 4.62; H3 -0.85 -0.65 3.32; H4 -0.30 1.04 3.34; C5 1.20 -0.40 2.70; H6 0.89 -0.28 1.62; C7 2.36 0.55 2.99; H8 2.67 0.43 4.04; H9 1.96 1.57 2.86; N10 3.62 0.50 2.15; C11 4.40 -0.72 2.49; H12 5.33 -0.72 1.91; H13 4.64 -0.72 3.57; H14 3.82 -1.62 2.25; C15 4.43 1.69 2.55; H16 5.39 1.66 2.01; H17 3.89 2.60 2.28; H18 4.62 1.66 3.63; O19 1.52 -1.78 2.92; Si20 0.98 -3.03 1.95; I21 -1.63 -3.68 2.77; I22 2.27 -5.10 2.68; Si(s) 3.22 0.71 0.10; Si(s) -0.17 -3.01 -0.10; Ni(s) -2.44 -3.23 0.18; Ni(s) 3.42 -5.25 0.13"}}, "notes": ["Whatever has over nine atoms other than H is in a wider cell than the rest. Each energy is taken against its own cell's clean slab."], "doubts": ["Some of these results are doubtful; see the notes after them."], "notes_on_the_results": {"doubts": ["SiI2OCH(CH2N(CH3)2)(CH3)* moves distant atoms of the slab by up to 0.42 Å, so its energy may include a change of the face itself.", "The top moves distant atoms of the slab by up to 0.41 Å, so its energy may include a change of the face itself.", "The minimum just after the top lies 0.29 eV below the products apart, so the way back from there is that much higher."]}, "run_times": ["a search for a fragment's poses with the learned potential PET-MAD (142 atoms): 2,507 s on 16 vCPUs (Intel Xeon).", "a search for a step's saddles with the learned potential PET-MAD (142 atoms): 2,598 s on 16 vCPUs (Intel Xeon).", "rev-vdW-DF2 search for a saddle and its ends in our DFT code, with the learned potential PET-MAD choosing the steps (142 atoms): 5,044 s on 16 vCPUs (Intel Xeon).", "rev-vdW-DF2 relaxation of a slab in our DFT code (120 atoms): 128 s on 16 vCPUs (Intel Xeon).", "rev-vdW-DF2 single point on a slab in our DFT code, with a search for lower electronic states, 3 runs (120 to 142 atoms): 95 to 795 s each on 16 vCPUs (AMD EPYC, Intel Xeon).", "r²SCAN+rVV10 single point on a slab in our DFT code, with a search for lower electronic states, 2 runs (120 to 142 atoms): 408 to 472 s each on 16 vCPUs (AMD EPYC, Intel Xeon).", "optB88-vdW single point on a slab in our DFT code, with a search for lower electronic states, 2 runs (120 to 142 atoms): 105 to 124 s each on 16 vCPUs (AMD EPYC).", "RPBE single point on a slab in our DFT code, with a search for lower electronic states, 2 runs (120 to 142 atoms): 119 to 257 s each on 16 vCPUs (Intel Xeon).", "searches for saddles and their ends with a learned potential, and not DFT (142 atoms): 26 s on one shared H100.", "rev-vdW-DF2 force constants of an adsorbate by finite differences in our DFT code, 4 runs (142 atoms): 1,179 to 3,391 s each on 16 vCPUs (AMD EPYC, Intel Xeon)."]}